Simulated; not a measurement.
{"formula": "Cs2PtICl3", "space_group": "Amm2", "property": "refractive index and optical absorption", "method": {"name": "r²SCAN+rVV10 by independent particles, moved to HSE06's gap, without excitons, local fields, phonons or spin–orbit coupling", "program": "dft", "known_error": "In our tests on 54 crystals with direct gaps over 1.2 eV, it missed the refractive index measured below the gap by 3% on average, while Abbe numbers were about a quarter too high, and absorption near the edge was often only half the measured."}, "notes": ["If p, d or f levels of Pt and I form a band edge, spin–orbit coupling mixes them, which can brighten a weak or forbidden transition, though not one that parity forbids, and can shrink the spread between polarisations.", "If this gap lies between the filled and the empty d levels of Pt, excitations within that shell can absorb light far below it.", "The onsets share the error of HSE06's gap. We have no test on such crystals, and in our tests on nine compounds of Pd, Pt or Ir without moments, none an oxide, fluoride or chloride, HSE06 missed the measured gap by 0.3 eV on average, either way.", "Coordinates of k are in the reciprocal axes of the conventional cell.", "The remaining notes are on the crystal's structure and ground state.", "In our tests on compounds of Rh, Ir, Pd, Pt or Au with oxygen or a halogen, the gap in r²SCAN+rVV10 was typically 30 to 50% narrower than HSE06's, which may itself be too wide.", "With spin–orbit coupling a gap in r²SCAN+rVV10 is usually too narrow, so it needn't be nearer the real one than the gap without."], "caution": "Some of these results are doubtful; see the notes after them.", "values": {"refractive_index_at_long_wavelengths": 1.79, "electronic_permittivity": 3.19, "refractive_index_at_589_nm": 1.83, "refractive_index_at_589_nm_by_polarisation": {"along a": 1.7, "along b": 1.85, "along c": 1.93}, "birefringence_at_long_wavelengths": 0.196, "birefringence_at_589_nm": 0.228, "abbe_number": 25, "onset_of_direct_absorption_at_1_per_μm_eV": 3.89, "onset_above_band_gap_eV": 0.95, "onset_of_direct_absorption_at_10_per_μm_eV": 4.88, "direct_absorption_at_589_nm_per_μm": 0, "efficiency_of_an_ideal_solar_cell_0.5_μm_thick_by_direct_absorption_percent": 0.7}, "structure": {"cell": {"a": 4.803, "b": 11.236, "c": 9.769}, "sites": [["Cs", "4d", 0, 0.2265, 0], ["Pt", "2b", 0.5, 0, 0.258], ["I", "2b", 0.5, 0, 0.5238], ["Cl", "2b", 0.5, 0, 0.0167], ["Cl", "4e", 0.5, 0.2059, 0.255]], "relaxed_in": "r²SCAN+rVV10", "starting_structure": "a calculated one, made by putting other elements into a structure from the Materials Project or the Crystallography Open Database and relaxing it with the learned potential PET-OMat"}, "ground_state": {"method": "r²SCAN+rVV10", "program": "dft", "energy_above_hull_meV_per_atom": 56, "magnetic_order": "none"}, "notes_on_the_results": {"notes": ["Every transition is moved up by 1.03 eV, which makes the least direct gap 2.94 eV, as in HSE06. That is also its band gap.", "The transition across r²SCAN+rVV10's least direct gap, at the zone-boundary point k = (0, 1, 0), is forbidden or nearly so: its Kane energy 2|p|²/m is under 0.01 eV. The first transition at that point whose mean Kane energy is 1 eV or more lies 2.00 eV higher.", "Direct absorption that is under 1 per μm, but can still matter in a thick piece, begins at the least direct gap of 2.94 eV.", "Some polarisation reaches 1 per μm at 3.55 eV, and at 4.98 eV all of them do, a spread of 1.43 eV. By axis, it is first reached at 4.98 eV along a, 3.55 eV along b and 4.31 eV along c. In between, the strongest absorption falls back to 0.05 per μm, at 4.70 eV.", "Up to 10 eV, the mean ε₂, smoothed by 0.1 eV, has peaks of 0.46 at 4.5 eV, 3.3 at 5.3 eV, 3.4 at 6.5 eV and 3.4 at 8.7 eV.", "Sunlight (AM1.5G) offers 2.2 mA/cm² above the band gap of 2.94 eV, of which a film 500 nm thick on a mirror, with no reflection at its front, absorbs 0.3. With only the radiative loss of a perfect absorber with that gap, a film's efficiency would be 0.7%.", "Spin–orbit coupling, which is left out, narrows the least direct gap by 0.19 eV, and may move the onsets by as much."]}, "run_times": {"this_property": ["HSE06 single point with band energies (7 atoms, 45 k-points, bands at 5 k-points): 21 s on 16 vCPUs (Intel Xeon).", "r²SCAN+rVV10 single point with independent-particle optics (7 atoms, 64 k-points, 87 bands, k·p interpolation between the k-points): 95 s on 4 vCPUs (Intel Xeon).", "r²SCAN+rVV10 single point with independent-particle optics (7 atoms, 64 k-points, 1 k-point for the optics, 21 empty bands): 60 s on 4 vCPUs (Intel Xeon).", "Together these used 16 vCPU-minutes."]}}